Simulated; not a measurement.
{"formula": "K2AgNbS4", "space_group": "Fddd", "property": "relaxed structure and formation energy", "method": {"name": "r²SCAN+rVV10", "program": "dft"}, "notes": ["A learned potential took the relaxation's first steps, and DFT finished it. No distortion of lower symmetry was looked for, except any that an order of spins or orbitals brings, so the crystal may be unstable against one.", "The hull is built from a list of measured and predicted phases of these elements, in the same method. Most of those were relaxed by a learned potential and then loosely by DFT, which in a few left the potential's cell as it was.", "In our tests the cohesive energies of 22 transition metals missed by 0.4 eV per atom on average, and a compound carries its elements' errors in proportion.", "A crystal with this formula and space group has been made, but this one began from another, predicted structure, and needn't have the same arrangement of atoms.", "The formation energy is relative to bcc K, fcc Ag, bcc Nb and orthorhombic S₈.", "r²SCAN+rVV10 puts Cu's and Ag's filled d levels too high, so such a compound's gap is typically 0.6 to 1.1 eV too narrow, and can close."], "structure": {"origin_choice": 2, "cell": {"a": 5.804, "b": 13.043, "c": 23.17}, "sites": [["K", "16g", 0.125, 0.125, 0.3035], ["Ag", "8a", 0.125, 0.125, 0.125], ["Nb", "8b", 0.125, 0.125, 0.625], ["S", "32h", 0.0962, 0.2694, 0.8181]], "relaxed_in": "r²SCAN+rVV10", "before_relaxation": {"source": "a calculated one from the Alexandria database", "space_group": "Fddd", "origin_choice": 2, "cell": {"a": 5.879, "b": 13.43, "c": 23.772}, "sites": [["K", "16g", 0.125, 0.125, 0.3049], ["Ag", "8a", 0.125, 0.125, 0.125], ["Nb", "8b", 0.125, 0.125, 0.625], ["S", "32h", 0.0941, 0.2718, 0.8189]]}}, "values": {"formation_energy_eV_per_atom": -1.125, "energy_above_hull_meV_per_atom": 37, "cohesive_energy_eV_per_atom": 4.14, "band_gap_eV": 1.9, "gap_is_direct": false, "least_direct_gap_eV": 2.08, "density_g_per_cm3": 3.08, "volume_Å3_per_atom": 27.41, "magnetic_order": "none", "dimensions_of_bonding": 3, "is_polar": false, "nearest_neighbours_Å": {"Nb–S": 2.3, "Ag–S": 2.5, "K–S": 3.34}, "neighbours": {"K": "8 S at 3.34 to 3.62 Å", "Ag": "4 S at 2.50 Å and 2 Nb at 2.90 Å [AgS₄ tetrahedron, angles 99 to 116°]", "Nb": "4 S at 2.30 Å and 2 Ag at 2.90 Å [NbS₄ tetrahedron]", "S": "1 Nb at 2.30 Å, 1 Ag at 2.50 Å (Nb–S–Ag 74°) and 4 K at 3.34 to 3.62 Å"}, "shortest_distances_of_other_pairs_Å": {"K–Ag": 3.93, "K–Nb": 3.93}, "lowest_mixture_of_other_formulas": [{"formula": "K3Ag3Nb2S8", "space_group": "C2/c", "share_of_atoms": 0.667, "formation_energy_eV_per_atom": -1.009, "structure_is_from": "the Materials Project"}, {"formula": "K3NbS4", "space_group": "Pnma", "share_of_atoms": 0.333, "formation_energy_eV_per_atom": -1.453, "structure_is_from": "the Materials Project"}], "energy_above_that_mixture_meV_per_atom": 33}, "measured": ["Measured: volume 27.62 Å³/atom (diffraction)."], "notes_on_the_results": {"notes": ["Through its 4 S, Ag shares edges with 2 Nb. Through its 4 S, Nb shares edges with 2 Ag. That count leaves out K.", "The crystal lies 37 meV per atom above another structure of this formula, one from the Materials Project in space group Fddd too but with its atoms arranged differently. That structure has a formation energy of −1.162 eV per atom and 26.9 Å³ per atom, and is listed with 16 atoms in its primitive cell. On its own mesh of k-points, that structure's gap is 2.5 eV in r²SCAN+rVV10.", "No moments survive from a start with parallel spins.", "The band gap is indirect, from a point near k = (0.55, 0, 0) to Γ. The least direct gap lies at a point near k = (0.53, 0, 0). Here k is in the reciprocal axes of the conventional cell."], "on_the_method": {"known_error": "On compounds with a large volume per atom in our tests, it missed measured formation enthalpies by 0.06 eV per atom and volumes by 1.7% on average. Its competing phases and elements may have used any of our builds. Put on one zero, their energies agreed within 0.13 meV per atom in nine of ten, but about one magnetic run in fifty ended in another state."}}, "run_times": {"relaxation_and_ground_state": ["The learned potential PET-MAD, first guess at the structure, which DFT may not use (16 atoms): 11 s on 4 vCPUs (AMD EPYC).", "r²SCAN+rVV10 single point (16 atoms, 20 k-points, spin-polarised): 31 s on 4 vCPUs (Intel Xeon).", "r²SCAN+rVV10 single point (16 atoms, 120 k-points): 5 s on 16 vCPUs (AMD EPYC).", "r²SCAN+rVV10 relaxation (16 atoms, 20 k-points, 6 steps): 5 s on 16 vCPUs (AMD EPYC).", "r²SCAN+rVV10 single point with band energies, 2 runs (16 atoms, 20 k-points): 8 s (bands at 23 k-points) and 15 s (bands at 42 k-points) on 16 vCPUs (Intel Xeon).", "r²SCAN+rVV10 single point with band energies (16 atoms, 20 k-points, bands at 15 k-points): 31 s on 4 vCPUs (Intel Xeon).", "Together these used 14 vCPU-minutes."]}}